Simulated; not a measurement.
{"formula": "TmPaS4", "space_group": "P2/m", "property": "relaxed structure and formation energy", "method": {"name": "r²SCAN+rVV10", "program": "Our DFT code, and our DFT code for spin–orbit coupling", "known_error": "On compounds of Pa to Cm in our tests, with or without rVV10, it missed over 50 measured formation enthalpies by 0.07 to 0.08 eV per atom and 147 volumes by 2.2% on average. Its competing phases and elements may have used any of our builds. Put on one zero, their energies agreed within 0.13 meV per atom in nine of ten, but about one magnetic run in fifty ended in another state."}, "notes": ["A learned potential took the relaxation's first steps, and DFT finished it. No distortion of lower symmetry was looked for, except any that an order of spins or orbitals brings, so the crystal may be unstable against one.", "The values with spin–orbit coupling rest on a further run, with no atom moved. All the others leave it out. With Pa to Cm we haven't tested the coupling's effect on the formation energy against measurement, and it can differ much between functionals and between programs.", "The hull is built from a list of measured and predicted phases of these elements, in the same method. Most of those were relaxed by a learned potential and then loosely by DFT, which in a few left the potential's cell as it was.", "A label such as S1 counts that element's sites, in the structure's order.", "Our list of phases has no other structure of this formula, so none was compared.", "Few compounds of Pa have been made, so a missing competing phase is likelier than usual.", "Tm is calculated as trivalent, with its 4f electrons held in the core, so their moment and levels are left out. Its PAW file is pslibrary's, regenerated with an added f projector that was set by agreement with VASP.", "Protactinium has no stable isotope, so this crystal is radioactive.", "The gap in r²SCAN+rVV10 is typically 20 to 30% too narrow, by our tests.", "With spin–orbit coupling a gap in r²SCAN+rVV10 is usually too narrow, so it needn't be nearer the real one than the gap without."], "values": {"formation_energy_eV_per_atom": -1.994, "energy_above_hull_meV_per_atom": 45, "band_gap_eV": 1.64, "gap_is_direct": false, "least_direct_gap_eV": 1.68, "density_g_per_cm3": 5.58, "volume_Å3_per_atom": 26.21, "magnetic_order_without_4f_moments": "none", "formation_energy_with_spin_orbit_eV_per_atom": -2.005, "band_gap_with_spin_orbit_eV": 1.47, "least_direct_gap_with_spin_orbit_eV": 1.55, "dimensions_of_bonding": 2, "is_polar": false, "nearest_neighbours_Å": {"Pa–S": 2.6, "Tm–S": 2.7}, "neighbours": {"Tm": "6 S at 2.70 Å [TmS₆ octahedron, angles 83 to 97°]", "Pa": "6 S (2 at 2.60 and 4 at 2.67 Å) [PaS₆ octahedron, angles 82 to 98°]", "S1": "2 Pa at 2.67 Å and 1 Tm at 2.70 Å", "S2": "1 Pa at 2.60 Å and 2 Tm at 2.70 Å"}, "shortest_distances_of_other_pairs_Å": {"Tm–Pa": 3.95}, "lowest_mixture_of_other_formulas": [{"formula": "Pa2S5", "space_group": "C2/c", "share_of_atoms": 0.583, "formation_energy_eV_per_atom": -1.776, "structure_is_from": "Alexandria"}, {"formula": "Tm2S3", "space_group": "Ia-3", "share_of_atoms": 0.417, "formation_energy_eV_per_atom": -2.406, "structure_is_from": "the Materials Project"}], "energy_above_that_mixture_meV_per_atom": 45}, "structure": {"cell": {"a": 6.797, "b": 4.027, "c": 6.145, "beta": 110.75}, "sites": [["Tm", "1a", 0, 0, 0], ["Pa", "1e", 0.5, 0.5, 0], ["S", "2m", 0.2635, 0, 0.7584], ["S", "2n", 0.2483, 0.5, 0.2354]], "relaxed_in": "r²SCAN+rVV10", "before_relaxation": {"source": "a calculated one from the Alexandria database", "space_group": "P2/m", "cell": {"a": 6.83, "b": 4.046, "c": 6.914, "beta": 108.02}, "sites": [["Tm", "1a", 0, 0, 0], ["Pa", "1e", 0.5, 0.5, 0], ["S", "2m", 0.2761, 0, 0.7881], ["S", "2n", 0.2392, 0.5, 0.2073]]}}, "notes_on_the_results": {"notes": ["Through its 6 S, Tm shares edges with 2 Tm and 4 Pa. Through its 6 S, Pa shares edges with 4 Tm and 2 Pa.", "The strongest bonds, judged by their lengths, form layers, and the shortest contact between those is S–S at 3.76 Å.", "The formation energy is relative to hcp Tm (with weak ferromagnetic 5d moments in r²SCAN+rVV10; another order or stacking of that metal may lie slightly lower), tetragonal Pa and orthorhombic S₈.", "Formation energies here have false steps from one lanthanide to the next. The energy above the hull mostly cancels these steps. These calculations overstate the lanthanides' contraction. In our r²SCAN tests against measured cells, insulators' volumes were typically 2% too large with Pr or Nd and 1 to 2% too small with Dy to Tm, against 0.5% too large with Y, La or Lu. Tm's empty 4f level may really lie below the conduction band, and narrow the gap.", "No moments survive from a start with parallel spins.", "The band gap is indirect, from the zone-boundary point k = (0.5, 0, 0) to the zone-boundary point k = (0, 0.5, 0). The least direct gap lies at the zone-boundary point k = (0.5, 0, 0). Here k is in the reciprocal axes of the conventional cell.", "The earlier builds can't add it with PAW files that hold 4f electrons in the core. The two runs' gaps are 1.46 eV with the coupling and 1.64 eV without it, and the gap that is given adds that change to the ground state's own."]}, "run_times": {"relaxation_and_ground_state": ["The learned potential PET-OMat, first guess at the structure, which DFT may not use (6 atoms): 7 s on 4 vCPUs (Intel Xeon).", "Our DFT code, r²SCAN+rVV10 single point (6 atoms, 54 k-points, spin-polarised): 20 s on 4 vCPUs (Intel Xeon).", "Our DFT code, r²SCAN+rVV10 relaxation, 2 runs (6 atoms, 54 k-points): 14 s (2 steps) and 33 s (8 steps) on 4 vCPUs (Intel Xeon).", "Our DFT code, r²SCAN+rVV10 relaxation (6 atoms, 240 k-points, 4 steps): 21 s on 16 vCPUs (Intel Xeon).", "Our DFT code, r²SCAN+rVV10 single point with band energies, 3 runs (6 atoms, 54 k-points): from 9 s (bands at 9 k-points) to 21 s (bands at 137 k-points) on 4 vCPUs (Intel Xeon), summing to 41 s.", "Our DFT code, r²SCAN+rVV10 single point with band energies (6 atoms, 36 k-points, bands at 12 k-points): 9 s on 4 vCPUs (Intel Xeon).", "Our DFT code, r²SCAN+rVV10+SOC single point with band energies (6 atoms, 36 k-points, bands at 12 k-points, with a search for the band edges over many further k-points): 45 s on 4 vCPUs (Intel Xeon).", "Together these used 17 vCPU-minutes."]}}